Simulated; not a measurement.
{"formula": "Sr2Ga2O5", "space_group": "Pbca", "property": "orbital make-up of the electronic states", "method": {"name": "r²SCAN, with Löwdin's projections of the states", "program": "our DFT code", "known_error": "In our tests on 61 crystals, our DFT code and VASP agreed within 0.05 eV on a centre and 1 point on a share nine times in ten, but another choice of orbitals often changes a share by 10 to 60% of itself, and typically moves a centre by 0.1 eV, or by 0.3 for an early metal's d and 0.7 for a metal's p."}, "notes": ["Our DFT code projects the states on free atoms' orbitals, made orthogonal by Löwdin's method, and our own script averages over energy, so counts and shares are approximate.", "A shell's centre is the mean energy of the middle 80% of its filled states, over all its element's atoms, and its marks are the means around their 10% and 90% points. Its count includes its share of the bonds, so a formally empty shell has one too.", "What a shell has below the lowest energy that is counted, as in the 2s bands of N, O and F, is left out, so its count can be short.", "Energies are from the valence-band top, and states are counted down to −12 eV, or −17 for Ga 4s. A shell may have gaps between its marks, so its centre is a mean and needn't be a level. Weight in a distant band can pull a mark far out, and the centre too.", "The shares of the highest filled and the lowest empty state are means over any states that are degenerate with them. Those within 0.3 eV can differ, since a flatter band nearby can outweigh that state.", "The empty d shell of Sr is projected on for the shares, and not for the counts.", "The d shell of Sr is wide enough to take in part of the neighbours' states, so its weight in the filled states can be too high.", "The remaining notes are on the crystal's structure and ground state.", "The measured crystal that matches it was made under high pressure, and may be only metastable at normal pressure.", "The gap in r²SCAN is typically 20 to 30% too narrow, by our tests."], "caution": "Some of these results are doubtful; see the notes after them.", "structure": {"cell": {"a": 9.647, "b": 10.71, "c": 9.982}, "sites": [["Sr", "8c", 0.0061, 0.2489, 0.0056], ["Sr", "8c", 0.2487, 0.2275, 0.2458], ["Ga", "8c", 0.0378, 0.0303, 0.7361], ["Ga", "8c", 0.2329, 0.5046, 0.9659], ["O", "8c", 0.0106, 0.6925, 0.7334], ["O", "8c", 0.0903, 0.0617, 0.3588], ["O", "8c", 0.1086, 0.5606, 0.3808], ["O", "8c", 0.1927, 0.068, 0.628], ["O", "8c", 0.2434, 0.6742, 0.9869]], "relaxed_in": "r²SCAN", "starting_structure": "a measured one from the Crystallography Open Database"}, "values": {"filled_shells": {"Ga 4s": {"electrons_per_atom": 0.5, "centre_eV": -4.89, "lower_mark_eV": -7.0, "upper_mark_eV": -3.5}, "Ga 4p": {"electrons_per_atom": 0.8, "centre_eV": -2.67, "lower_mark_eV": -4.4, "upper_mark_eV": -1.4}, "O 2p": {"electrons_per_atom": 5.1, "centre_eV": -1.45, "lower_mark_eV": -3.9, "upper_mark_eV": -0.3}}, "shares_within_0.3_eV_of_the_valence_band_top_percent": {"O 2p": 94, "Sr 4d": 3, "the rest": 3}, "shares_within_0.3_eV_of_the_conduction_band_bottom_percent": {"Ga 4s": 20, "O 2p": 10, "Ga 4p": 2, "Sr 4d": 2, "the rest": 65}, "shares_of_the_highest_filled_state_percent": {"O 2p": 95, "Sr 4d": 2, "the rest": 3}, "shares_of_the_lowest_empty_state_percent": {"Ga 4s": 19, "O 2p": 7, "Sr 4d": 2, "Ga 4p": 2, "the rest": 70}}, "ground_state": {"method": "r²SCAN", "program": "our DFT code", "energy_above_hull_meV_per_atom": 0, "magnetic_order": "none"}, "notes_on_the_results": {"notes": ["The rest of the states lies in shells that aren't named, such as most elements' outer s, or in no orbital, as between the atoms. At the conduction-band bottom it is so large that the named shells are a poor description. Most metals' empty p shells aren't projected on, so their neighbours' counts and shares take in part of that weight."]}, "run_times": {"this_property": ["Our DFT code, r²SCAN single point with density of states, 2 runs (72 atoms, 3×3×3 k-mesh, 6×6×6 k-mesh for the density of states): 7.7 to 8.6 min each on 16 vCPUs (AMD EPYC).", "Of these, the runs added for the analysis of the shells (methods run: r²SCAN) used 2.3 vCPU-hours.", "Of these, the runs added for the analysis of the band edges (methods run: r²SCAN) used 2.1 vCPU-hours.", "A calculation may also rest on runs that weren't added for it."]}}